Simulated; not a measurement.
{"formula": "YCoGa3", "space_group": "Pm-3m", "property": "plasma frequency and Fermi velocity", "method": {"name": "r²SCAN", "program": "The DFT code and BoltzTraP2 26.3.1", "known_error": "In our tests on 28 metals, its plasma frequencies missed the measured ones by 13% in the median and were mostly too high, most of all in the magnets Fe and FeSn, at 1.7 and 2.6 times the measured."}, "notes": ["BoltzTraP2 interpolated the bands from 3720 irreducible k-points. The sums over the Fermi surface are at 300 K, without spin–orbit coupling, averaged over magnetic domains. The plasma frequency is Drude's, unscreened. All electrons are taken to have one mean free path λ, which isn't calculated. Correlations that make electrons heavier are left out.", "These are the figures of the magnetic order that is given, and can change much with that order.", "The remaining notes are on the crystal's structure and ground state.", "r²SCAN puts the magnetic metals Cr, Fe and Co too low in energy beside many of their compounds, so one that has been made can seem unstable, most of all where that element is among its competing phases.", "A non-collinear magnetic order, of which none was calculated, may be lower.", "r²SCAN can give a metal moments that are too large, or that the real one lacks, and can choose the wrong order."], "caution": "The crystal's structure or ground state is in some doubt; see the notes after the results.", "structure": {"cell": {"a": 6.296}, "sites": [["Y", "3c", 0, 0.5, 0.5], ["Co", "3d", 0.5, 0, 0], ["Ga", "1b", 0.5, 0.5, 0.5], ["Ga", "8g", 0.2076, 0.2076, 0.2076]], "relaxed_in": "r²SCAN", "starting_structure": "a calculated one, made by putting other elements into a structure from the Materials Project or the Crystallography Open Database and relaxing it with the learned potential PET-OMat"}, "values": {"plasma_frequency_eV": 2.56, "rms_fermi_velocity_1e5_m_per_s": 3.47, "resistivity_times_mean_free_path_1e-16_ohm_m2": 28.5, "spin_polarisation_of_current_percent": -21}, "ground_state": {"method": "r²SCAN", "program": "dft", "energy_above_hull_meV_per_atom": 70, "magnetic_order": "ferrimagnetic"}, "notes_on_the_results": {"notes": ["The mean plasma frequency is 1.61 eV for the majority spin and 1.99 eV for the minority spin, which add in squares. In these sums the two spins have 0.15 and 0.20 states per eV and atom, with root-mean-square velocities of 3.37 and 3.54 × 10⁵ m/s. With one relaxation time, the current's spin polarisation is 21%, in favour of the minority spin.", "The remaining notes are on the crystal's structure and ground state.", "Another structure of this formula, one from Alexandria in space group Pnma, lies 35 meV per atom below the crystal.", "In its magnetic order, a distortion strains the crystal by up to 0.4%, which is averaged out in the structure that is given."]}, "run_times": {"this_property": ["r²SCAN single point with band energies, 17 runs (15 atoms, 360 k-points, spin-polarised): from 27 s (bands at 100 k-points) to 2.3 min (bands at 693 k-points) on 16 vCPUs, summing to 20 min.", "BoltzTraP2, band interpolation and Boltzmann transport, 5 runs (15 atoms, 13 bands): from 4 s (42 irreducible k-points) to 22 s (1,386 irreducible k-points) on 4 vCPUs (AMD EPYC), summing to 42 s.", "BoltzTraP2, band interpolation and Boltzmann transport (15 atoms, 13 bands, 3,720 irreducible k-points): 75 s on 32 vCPUs (AMD EPYC).", "Together these used 5.9 vCPU-hours."]}}